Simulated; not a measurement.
{"formula": "Na2CuPuCl8", "space_group": "P-1", "property": "relaxed structure and formation energy", "method": {"name": "r²SCAN+rVV10", "program": "dft", "known_error": "On compounds of Pa to Cm in our tests, with or without rVV10, it missed over 50 measured formation enthalpies by 0.07 to 0.08 eV per atom and 147 volumes by 2.2% on average."}, "notes": ["A learned potential took the relaxation's first steps, and DFT finished it. No distortion of lower symmetry was looked for, except any that an order of spins or orbitals brings, so the crystal may be unstable against one.", "The values with spin–orbit coupling rest on a further run, with no atom moved and the spins started along c. All the others leave it out. With Pa to Cm we haven't tested the coupling's effect on the formation energy against measurement, and it can differ much between functionals and between programs.", "The hull is built from a list of measured and predicted phases of these elements, in the same method. Most of those were relaxed by a learned potential and then loosely by DFT, which in a few left the potential's cell as it was.", "In our tests the cohesive energies of 22 transition metals missed by 0.4 eV per atom on average, and a compound carries its elements' errors in proportion.", "In our tests the cohesive energies of Th to Cm missed by up to 1 eV per atom.", "The density takes Pu's mass number as 244.", "A label such as Cl1 counts that element's sites, in the structure's order.", "The formation energy is relative to bcc Na, fcc Cu, distorted δ-Pu (not its usual form, antiferromagnetic in r²SCAN+rVV10, unlike the real metal) and Cl₂ molecules.", "Our list of phases has no other structure of this formula, so none was compared.", "r²SCAN binds monovalent Cu in halides too weakly against divalent Cu and the metal, by 0.3 to 0.5 eV for each Cu atom in our tests against measurement. So it makes the real CuCl, CuBr and CuI unstable, and halides with less Cu too stable.", "A partly filled 5f shell has several states in r²SCAN, and a calculation can end in one that is up to 0.1 eV per atom above the lowest, with another gap and another ranking of the magnetic orders.", "The moments on plutonium are the spins alone, without the orbital moment, which opposes the spin and is usually as large or larger. The real moments on plutonium, and their order, may be quite different, or they may vanish.", "Plutonium has no stable isotope, so this crystal is radioactive.", "r²SCAN+rVV10 can choose the wrong magnetic order, or give one to a crystal that really has none."], "caution": "Some of these results are doubtful; see the notes after them.", "structure": {"cell": {"a": 6.16, "b": 7.363, "c": 7.823, "alpha": 86.13, "beta": 87.27, "gamma": 60.13}, "sites": [["Na", "2i", 0.503, 0.4978, 0.2342], ["Cu", "1a", 0, 0, 0], ["Pu", "1b", 0, 0, 0.5], ["Cl", "2i", 0.0265, 0.2547, 0.2678], ["Cl", "2i", 0.0194, 0.2107, 0.7587], ["Cl", "2i", 0.4151, 0.7982, 0.9871], ["Cl", "2i", 0.4802, 0.7596, 0.4828]], "relaxed_in": "r²SCAN+rVV10", "before_relaxation": {"source": "a calculated one from the Alexandria database", "space_group": "P-1", "cell": {"a": 6.648, "b": 7.082, "c": 8.205, "alpha": 82.72, "beta": 83.28, "gamma": 69.02}, "sites": [["Na", "2i", 0.3992, 0.4665, 0.2494], ["Cu", "1a", 0, 0, 0], ["Pu", "1b", 0, 0, 0.5], ["Cl", "2i", 0.082, 0.2714, 0.2924], ["Cl", "2i", 0.0836, 0.1653, 0.7436], ["Cl", "2i", 0.3356, 0.7706, 0.9918], ["Cl", "2i", 0.3993, 0.7648, 0.4643]]}}, "values": {"formation_energy_eV_per_atom": -1.768, "energy_above_hull_meV_per_atom": 45, "cohesive_energy_eV_per_atom": 3.48, "band_gap_eV": 0.92, "gap_is_direct": false, "least_direct_gap_eV": 0.97, "density_g_per_cm3": 3.45, "volume_Å3_per_atom": 25.58, "magnetic_order": "ferrimagnetic", "kind_of_order_is_decided_in_this_method": false, "net_moment_μB_per_formula_unit": 3.0, "formation_energy_with_spin_orbit_eV_per_atom": -1.779, "band_gap_with_spin_orbit_eV": 1.09, "dimensions_of_bonding": 2, "is_polar": false, "nearest_neighbours_Å": {"Cu–Cl": 2.23, "Pu–Cl": 2.58, "Na–Cl": 2.69}, "neighbours": {"Na": "6 Cl at 2.69 to 2.84 Å [NaCl₆ octahedron, angles 73 to 108°]", "Cu": "6 Cl (2 at 2.23, 2 at 2.40 and 2 at 2.97 Å) [CuCl₆ octahedron, uneven bonds, angles 83 to 97°]", "Pu": "6 Cl (4 at 2.58 and 2 at 2.67 Å) [PuCl₆ octahedron, angles 86 to 94°]", "Cl1": "1 Pu at 2.58 Å, 1 Na at 2.82 Å and 1 Cu at 2.97 Å", "Cl2": "1 Cu at 2.40 Å, 1 Pu at 2.67 Å and 1 Na at 2.84 Å", "Cl3": "1 Cu at 2.23 Å and 2 Na at 2.69 and 2.71 Å", "Cl4": "1 Pu at 2.58 Å and 2 Na at 2.78 and 2.79 Å"}, "shortest_distances_of_other_pairs_Å": {"Na–Na": 3.66, "Na–Cu": 3.85, "Cu–Pu": 3.91, "Na–Pu": 3.94}, "lowest_mixture_of_other_formulas": [{"formula": "PuCl4", "space_group": "C2/c", "share_of_atoms": 0.417, "formation_energy_eV_per_atom": -2.151, "structure_is_by_analogy": true}, {"formula": "NaCl", "space_group": "Fm-3m", "share_of_atoms": 0.333, "formation_energy_eV_per_atom": -2.147, "structure_is_from": "the Materials Project"}, {"formula": "CuCl2", "space_group": "C2/m", "share_of_atoms": 0.25, "formation_energy_eV_per_atom": -0.804, "structure_is_from": "the Materials Project"}], "energy_above_that_mixture_meV_per_atom": 45}, "notes_on_the_results": {"notes": ["The crystal's relaxation moved far from the starting structure.", "Through its 6 Cl, Na shares edges with 2 Na, 2 Cu and 2 Pu. Through its 6 Cl, Cu shares edges with 4 Na and 2 Pu. Through its 6 Cl, Pu shares edges with 4 Na and 2 Cu.", "The strongest bonds, judged by their lengths, form layers, and the shortest contact between those is Cl–Cl at 3.63 Å.", "The magnetic order is undecided, since the lowest states are too close to rank with confidence.", "The band gap runs from the top of the valence bands at the zone-boundary point k = (0.5, 0.5, 0.5) in the minority spin to the bottom of the conduction bands at the zone-boundary point k = (0, 0, 0.5) in the other. The least direct gap within one spin lies at the zone-boundary point k = (0.5, 0, 0.5). r²SCAN puts the filled 5f levels of plutonium too high and the empty ones too low, so the real gap may be much wider than r²SCAN's, as it was by 1.5 to 2 eV in our tests of three dioxides. Here k is in the reciprocal axes of the conventional cell."]}, "run_times": {"relaxation_and_ground_state": ["The learned potential PET-OMat, first guess at the structure, which DFT may not use (12 atoms): 9 s on 4 vCPUs (AMD EPYC).", "r²SCAN+rVV10 single point, 20 runs (spin-polarised): from 22 s (12 atoms, 64 k-points, light settings) to 2.5 min (12 atoms, 36 k-points) on 16 vCPUs, summing to 27 min.", "r²SCAN+rVV10 single point (24 atoms, 72 k-points, spin-polarised): 9.8 min on 32 vCPUs (Intel Xeon).", "r²SCAN+rVV10 relaxation, 6 runs (spin-polarised): from 3.4 min (12 atoms, 64 k-points, 6 steps) to 21 min (12 atoms, 36 k-points, 27 steps) on 16 vCPUs (Intel Xeon), summing to 51 min.", "r²SCAN+rVV10 relaxation (24 atoms, 72 k-points, spin-polarised, 2 steps): 23 min on 32 vCPUs (Intel Xeon).", "r²SCAN+rVV10 single point with band energies, 3 runs (12 atoms, spin-polarised): from 70 s (48 k-points, bands at 16 k-points) to 3.0 min (144 k-points, bands at 45 k-points) on 16 vCPUs, summing to 5.4 min.", "r²SCAN+rVV10+SOC single point with band energies, 2 runs (12 atoms, 48 k-points): 3.2 min (bands at 16 k-points) and 14 min (with a search for the band edges over many further k-points) on 16 vCPUs (Intel Xeon).", "Together these used 44 vCPU-hours."]}}